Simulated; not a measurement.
{"formula": "K3TlTh2S6", "space_group": "C2/m", "property": "band gap", "method": {"name": "HSE06, without phonons or spin–orbit coupling, but for the values that name the coupling", "program": "dft", "known_error": "In our tests on 150 semiconductors to which it gave 1 to 4 eV, HSE06 missed the measured gap by 0.3 eV on average, and was up to about 1 eV too narrow in ionic ones."}, "notes": ["HSE06's band edges were sought on its k-mesh, at points where the ground state's bands lie at or near their edges, and where its own levels pointed to a narrower gap. So a place that symmetry doesn't fix is usually taken from those bands, and is only rough.", "The change that spin–orbit coupling makes to the gap is from HSE06 made self-consistent with it.", "Coordinates of k are in the reciprocal axes of the conventional cell."], "structure": {"cell": {"a": 18.837, "b": 4.23, "c": 8.894, "beta": 103.03}, "sites": [["K", "2a", 0, 0, 0], ["K", "4i", 0.3482, 0, 0.6636], ["Tl", "2c", 0, 0, 0.5], ["Th", "4i", 0.3344, 0, 0.1702], ["S", "4i", 0.1761, 0, 0.63], ["S", "4i", 0.1769, 0, 0.0549], ["S", "4i", 0.4772, 0, 0.234]], "relaxed_in": "r²SCAN+rVV10", "starting_structure": "a calculated one from the Alexandria database"}, "values": {"band_gap_eV": 2.17, "gap_type": "indirect", "valence_top_at": "zone-boundary point k = (0, 0, 0.5)", "conduction_bottom_at": "zone-boundary point k = (1, 0, 0)", "least_direct_gap_eV": 2.48, "least_direct_gap_at": "near k = (0.67, 0, 0.17)", "band_gap_with_spin_orbit_eV": 2.15, "least_direct_gap_with_spin_orbit_eV": 2.46}, "ground_state": {"method": "r²SCAN+rVV10", "program": "dft", "energy_above_hull_meV_per_atom": 45, "band_gap_eV": 1.76, "band_gap_with_spin_orbit_eV": 1.74, "magnetic_order": "none"}, "run_times": {"this_property": ["HSE06 single point with band energies, 2 runs (12 atoms): 6 s (15 k-points, bands at 3 k-points) and 47 s (36 k-points, bands at 6 k-points) on 16 vCPUs.", "HSE06+SOC single point with band energies (12 atoms, 15 k-points, bands at 3 k-points): 75 s on 16 vCPUs (Intel Xeon).", "Together these used 34 vCPU-minutes."]}}